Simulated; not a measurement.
{"formula": "Cs2RbCdF5", "space_group": "Immm", "property": "refractive index and optical absorption", "method": {"name": "r²SCAN by independent particles, moved to HSE06's gap, without excitons, local fields, phonons or spin–orbit coupling", "program": "dft", "known_error": "In our tests on 54 crystals with direct gaps over 1.2 eV, it missed the refractive index measured below the gap by 3% on average, while Abbe numbers were about a quarter too high, and absorption near the edge was often only half the measured."}, "notes": ["The onsets rest on HSE06's gap, which is too narrow in such halides, and leave out excitons, which lower a real edge and so take back part of that error. In our tests on five, that gap lay from 1.5 eV under the measured edge of absorption to 0.3 above it.", "The remaining notes are on the crystal's structure and ground state.", "The gap of a halide in r²SCAN is typically 25 to 35% too narrow, by our tests."], "structure": {"cell": {"a": 4.393, "b": 6.479, "c": 13.92}, "sites": [["Cs", "4i", 0, 0, 0.287], ["Rb", "2b", 0, 0.5, 0.5], ["Cd", "2d", 0.5, 0, 0.5], ["F", "2c", 0.5, 0.5, 0], ["F", "8l", 0, 0.2575, 0.1148]], "relaxed_in": "r²SCAN", "starting_structure": "a calculated one from the Alexandria database"}, "values": {"refractive_index_at_long_wavelengths": 1.51, "electronic_permittivity": 2.27, "refractive_index_at_589_nm": 1.52, "refractive_index_at_589_nm_by_polarisation": {"along a": 1.52, "along b": 1.51, "along c": 1.52}, "birefringence_at_long_wavelengths": 0.008, "birefringence_at_589_nm": 0.008, "abbe_number": 74, "onset_of_direct_absorption_at_1_per_μm_eV": 7.15, "onset_above_band_gap_eV": 0.98, "onset_of_direct_absorption_at_10_per_μm_eV": 7.76, "direct_absorption_at_589_nm_per_μm": 0, "efficiency_of_an_ideal_solar_cell_0.5_μm_thick_by_direct_absorption_percent": 0.0}, "ground_state": {"method": "r²SCAN", "program": "dft", "energy_above_hull_meV_per_atom": 45, "magnetic_order": "none"}, "notes_on_the_results": {"notes": ["Every transition is moved up by 1.21 eV, which makes the least direct gap 6.37 eV, as in HSE06. The band gap in HSE06 is 6.17 eV, and without phonons nothing is absorbed between the two.", "The transition across r²SCAN's least direct gap, at Γ, is forbidden or nearly so: its Kane energy 2|p|²/m is under 0.01 eV. The first transition at that point whose mean Kane energy is 1 eV or more lies 0.73 eV higher.", "Direct absorption that is under 1 per μm, but can still matter in a thick piece, begins at the least direct gap of 6.37 eV.", "Some polarisation reaches 1 per μm at 7.10 eV, and at 7.36 eV all of them do, a spread of 0.26 eV. By axis, it is first reached at 7.36 eV along a, 7.10 eV along b and 7.18 eV along c.", "Up to 13 eV, the mean ε₂, smoothed by 0.1 eV, has peaks of 1.1 at 8.6 eV, 1.2 at 9.8 eV, 1.5 at 10.8 eV and 1.5 at 11.7 eV."]}, "run_times": {"this_property": ["HSE06 single point with band energies (9 atoms, 36 k-points, bands at 5 k-points): 18 s on 16 vCPUs (Intel Xeon).", "r²SCAN single point with independent-particle optics (9 atoms, 96 k-points, 48-point k-mesh for the optics, 79 bands, k·p interpolation between the k-points): 24 s on 4 vCPUs (Intel Xeon).", "r²SCAN single point with independent-particle optics (9 atoms, 96 k-points, 1 k-point for the optics, 23 empty bands): 9 s on 4 vCPUs (Intel Xeon).", "Together these used 7.0 vCPU-minutes."]}}